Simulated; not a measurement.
{"formula": "ErAsTe", "space_group": "Pnma", "property": "elastic stiffness", "method": {"name": "r²SCAN, from the stresses under strains of about 1% with the atoms relaxed, at 0 K", "program": "our DFT code", "known_error": "In our tests of r²SCAN on semiconductors and insulators without moments, the bulk modulus was typically 6% from the measured one (167 crystals), and the shear modulus 4%, mostly too high (57)."}, "notes": ["The constants are the independent ones, in Voigt's notation, with x along a and y in the plane of a and b.", "The first three moduli are a polycrystal's, as Hill's means of Reuss's and Voigt's bounds, and they give the sound speeds and the Debye temperature. The hydrostatic bulk modulus is a single crystal's, in the limit of zero pressure. The minimum conductivity is Cahill's estimate of what vibrations alone would carry in the same solid fully disordered, at high temperature, and isn't the crystal's.", "An elastically stable crystal can still have unstable vibrations.", "With 4f held in the core, any softening from those electrons' order or their response to a strain is left out. In our tests on 19 such crystals of trivalent lanthanides, eight of them elements, the bulk modulus was typically 4% from the measured one.", "The values leave out spin–orbit coupling.", "The remaining notes are on the crystal's structure and ground state.", "Er is calculated as trivalent, with its 4f electrons held in the core, so their moment and levels are left out. Its PAW file is pslibrary's, regenerated with an added f projector that was set by agreement with VASP.", "The ground state's values with spin–orbit coupling are our DFT code's without it, plus the changes that VASP finds in r²SCAN, since our DFT code can't add it with our PAW files that hold 4f electrons in the core."], "caution": "The crystal's structure or ground state is in some doubt; see the notes after the results.", "values": {"bulk_modulus_GPa": 71.9, "shear_modulus_GPa": 48.0, "young_modulus_GPa": 118, "poisson_ratio": 0.23, "elastically_stable": true, "elastic_constants_GPa": {"C11": 130, "C12": 55.7, "C13": 38.2, "C22": 133, "C23": 38.4, "C33": 122, "C44": 49.5, "C55": 42.0, "C66": 69.8}, "density_g_per_cm3": 8.28, "hydrostatic_bulk_modulus_GPa": 71.6, "bulk_modulus_bounds_GPa": [71.6, 72.2], "shear_modulus_bounds_GPa": [47.0, 49.1], "universal_anisotropy_index": 0.24, "bulk_over_shear_modulus": 1.5, "young_moduli_along_x_y_z_GPa": [102, 104, 107], "linear_compressibilities_along_x_y_z_per_TPa": [4.29, 4.13, 5.55], "longitudinal_sound_speed_km_per_s": 4.05, "transverse_sound_speed_km_per_s": 2.41, "mean_sound_speed_km_per_s": 2.67, "debye_temperature_K": 273, "minimum_lattice_thermal_conductivity_W_per_m_K": 0.58}, "structure": {"cell": {"a": 7.479, "b": 4.028, "c": 9.842}, "sites": [["Er", "4c", 0.2325, 0.25, 0.1583], ["As", "4c", 0.0969, 0.25, 0.4604], ["Te", "4c", 0.0835, 0.25, 0.851]], "relaxed_in": "r²SCAN", "starting_structure": "a measured one from the Crystallography Open Database"}, "ground_state": {"method": "r²SCAN", "program": "our DFT code", "energy_above_hull_meV_per_atom": 0, "magnetic_order_without_4f_moments": "none"}, "notes_on_the_results": {"notes": ["The remaining notes are on the crystal's structure and ground state.", "Learned potentials relaxed some other structures of this formula and put them higher, and DFT didn't calculate them, so one may still be lower.", "The ground state's band edges weren't searched for again with spin–orbit coupling, so its gap with that may be too wide.", "Without spin–orbit coupling, a narrow gap in r²SCAN of a compound of Sb, Te, Hg or Tl can be too wide as well as too narrow."]}, "run_times": {"this_property": ["Our DFT code, r²SCAN relaxation in a fixed cell for the elastic constants, 6 runs (12 atoms, 168 k-points): from 30 s to 45 s (both of those: 4 steps) on 16 vCPUs (AMD EPYC), summing to 3.5 min."]}}